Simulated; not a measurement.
{"formula": "Ba2Ag(PO4)2", "space_group": "C2/m", "property": "relaxed structure and formation energy", "method": {"name": "r²SCAN", "program": "dft", "known_error": "On oxides and halides in our tests, it missed measured formation enthalpies by 0.07 eV per atom and volumes by 1% on average. Its competing phases and elements may have used any of our builds. Put on one zero, their energies agreed within 0.13 meV per atom in nine of ten, but about one magnetic run in fifty ended in another state."}, "notes": ["A learned potential took the relaxation's first steps, and DFT finished it. No distortion of lower symmetry was looked for, except any that an order of spins or orbitals brings, so the crystal may be unstable against one.", "The hull is built from a list of measured and predicted phases of these elements, in the same method. Most of those were relaxed by a learned potential and then loosely by DFT, which in a few left the potential's cell as it was.", "In our tests the cohesive energies of 22 transition metals missed by 0.4 eV per atom on average, and a compound carries its elements' errors in proportion.", "A label such as O1 counts that element's sites, in the structure's order.", "The formation energy is relative to fcc Ag, bcc Ba, black P (measured enthalpies usually start from red P or else from white P, which lies higher) and O₂ molecules.", "Our list of phases has no other structure of this formula, so none was compared.", "Its gap is called direct or indirect in the zone of the magnetic cell, which is twice as large as the crystal's primitive cell and folds its bands.", "r²SCAN can choose the wrong magnetic order, or give one to a crystal that really has none."], "caution": "Some of these results are doubtful; see the notes after them.", "values": {"formation_energy_eV_per_atom": -2.587, "energy_above_hull_meV_per_atom": 0, "cohesive_energy_eV_per_atom": 5.39, "band_gap_eV": 0.82, "gap_is_direct": false, "least_direct_gap_eV": 0.91, "density_g_per_cm3": 4.38, "volume_Å3_per_atom": 16.69, "magnetic_order": "antiferromagnetic", "kind_of_order_is_decided_in_this_method": true, "net_moment_μB_per_formula_unit": 0.0, "dimensions_of_bonding": 3, "is_polar": false, "nearest_neighbours_Å": {"P–O": 1.52, "Ag–O": 2.13, "Ba–O": 2.67}, "neighbours": {"Ag": "4 O at 2.13 Å [AgO₄ square, angles 82 to 98°]", "Ba": "9 O at 2.67 to 2.91 Å", "P": "4 O (1 at 1.52, 1 at 1.54 and 2 at 1.56 Å)", "O1": "1 P at 1.54 Å and 3 Ba (2 at 2.86 and 1 at 2.91 Å)", "O2": "1 P at 1.52 Å and 2 Ba at 2.67 and 2.76 Å", "O3": "1 P at 1.56 Å, 1 Ag at 2.13 Å (P–O–Ag 125°) and 2 Ba at 2.85 and 2.88 Å"}, "lowest_mixture_of_other_formulas": [{"formula": "Ba2P2O7", "space_group": "Pnma", "share_of_atoms": 0.423, "formation_energy_eV_per_atom": -3.018, "structure_is_from": "the Materials Project"}, {"formula": "Ba3(PO4)2", "space_group": "R-3m", "share_of_atoms": 0.333, "formation_energy_eV_per_atom": -3.151, "structure_is_from": "the Materials Project"}, {"formula": "Ag3PO4", "space_group": "C2/c", "share_of_atoms": 0.205, "formation_energy_eV_per_atom": -1.234, "structure_is_by_analogy": true}, {"formula": "O2", "space_group": "C2/m", "share_of_atoms": 0.038, "formation_energy_eV_per_atom": -0.028, "structure_is_from": "the Materials Project"}], "energy_above_that_mixture_meV_per_atom": -6}, "structure": {"cell": {"a": 12.289, "b": 5.302, "c": 6.878, "beta": 104.54}, "sites": [["Ag", "2a", 0, 0, 0], ["Ba", "4i", 0.3281, 0, 0.2878], ["P", "4i", 0.3589, 0, 0.7936], ["O", "4i", 0.242, 0, 0.6457], ["O", "4i", 0.4514, 0, 0.6829], ["O", "8j", 0.1348, 0.2649, 0.067]], "relaxed_in": "r²SCAN", "before_relaxation": {"source": "a calculated one, made by putting other elements into a structure from the Materials Project or the Crystallography Open Database and relaxing it with the learned potential PET-OMat", "space_group": "C2/m", "cell": {"a": 12.467, "b": 5.367, "c": 6.98, "beta": 104.5}, "sites": [["Ag", "2a", 0, 0, 0], ["Ba", "4i", 0.3287, 0, 0.2868], ["P", "4i", 0.359, 0, 0.7917], ["O", "4i", 0.2422, 0, 0.6465], ["O", "4i", 0.4503, 0, 0.6802], ["O", "8j", 0.1349, 0.2655, 0.0693]]}}, "notes_on_the_results": {"notes": ["Through its 4 O, Ag shares edges with 2 Ba, and corners with 4 Ba and 4 P. Through its 9 O, Ba shares edges with 1 Ag, 5 Ba and 4 P, and corners with 2 Ag, 2 Ba and 1 P. Through its 4 O, P shares edges with 4 Ba, and corners with 2 Ag and 1 Ba.", "The Ag₃PO₄ in the mixture lies 12 meV per atom below a measured form, which is in space group P-43n (COD 1007043).", "The relaxed crystal is itself among the listed phases, one built by analogy with a form of Ba₂CuP₂O₈.", "Without a U, the gap in r²SCAN of a compound with moments on an open d shell can be several times too narrow."]}, "run_times": {"relaxation_and_ground_state": ["The learned potential PET-MAD, first guess at the structure, which DFT may not use (13 atoms): 14 s on 4 vCPUs (AMD EPYC).", "r²SCAN single point, 3 runs (13 atoms): from 10 s (96 k-points, light settings) to 17 s (96 k-points, spin-polarised, light settings) on 4 vCPUs (AMD EPYC), summing to 42 s.", "r²SCAN single point, 10 runs (spin-polarised): from 6 s (13 atoms, 120 k-points, light settings) to 31 s (26 atoms, 108 k-points) on 16 vCPUs (AMD EPYC), summing to 2.1 min.", "r²SCAN relaxation, 2 runs (spin-polarised): 14 s (13 atoms, 96 k-points, 7 steps) and 29 s (26 atoms, 60 k-points, 5 steps) on 16 vCPUs (AMD EPYC).", "r²SCAN single point with band energies, 2 runs (26 atoms, 108 k-points, spin-polarised): 40 s (bands at 36 k-points) and 59 s (bands at 178 k-points) on 16 vCPUs (AMD EPYC).", "Together these used 76 vCPU-minutes."]}}